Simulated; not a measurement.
{"formula": "Re4Si7", "space_group": "Cm", "property": "relaxed structure and ground state", "method": {"name": "r²SCAN+D4", "program": "dft", "in_general": "The crystal is relaxed with density functional theory in a plane-wave PAW code, using r²SCAN+D4, with spin. That is r²SCAN, a meta-GGA functional, with the D4 correction for dispersion forces. DFT starts from a learned potential's guess (PET-MAD or PET-OMat) where that lies near the starting structure, and from the starting structure too where the guess goes far. A few collinear magnetic orders are tried wherever a moment survives, and the relaxation keeps the starting symmetry unless such an order lowers it. All this is at 0 K, for perfectly ordered crystals, without zero-point energy, spin–orbit coupling or a Hubbard U. D4 adds an attraction between pairs of atoms, whose strength goes by their elements, their numbers of neighbours and their estimated charges, and a term for triples. For many elements the pairs' strength can change abruptly with the number of neighbours, which put steps of up to 40 meV per atom in the energies of their measured crystals as we scaled the cells. Such steps turned up with Be, Na, Mg, K, Ca, Cr, Mn, Fe, Co, Ni, Rb, Sr, Tc, Ru, Pd, In, Sn, Cs, Ba, Eu, Re, Os, Tl and Pb, though seldom with some of them. Smaller ones, of up to about 7 meV per atom, also turned up with some of the other elements, most often Mo and W.", "caveats": ["The semiconductor called ReSi₂ lacks an eighth of that Si. This is Re₄Si₇, with those vacancies ordered."]}, "notes": ["The dispersion term of r²SCAN+D4 can change abruptly with an atom's number of neighbours. As we scaled measured crystals' cells, this put steps of up to 10 meV per atom in the energies of some with Re. We didn't check this crystal or its elements' references for such a step. One could make its cell and energy wrong."], "values": {"volume_Å3_per_atom": 13.57, "density_g_per_cm3": 10.47, "formation_energy_eV_per_atom": -0.454, "band_gap_eV": 0.0, "magnetic_order": "none"}, "structure": {"cell": {"a": 23.081, "b": 3.132, "c": 8.269, "beta": 92.77}, "sites": [["Re", "2a", 0, 0, 0], ["Re", "2a", 0.1162, 0, 0.8585], ["Re", "2a", 0.2455, 0, 0.7394], ["Re", "2a", 0.3711, 0, 0.6077], ["Re", "2a", 0.4972, 0, 0.4777], ["Re", "2a", 0.6223, 0, 0.3674], ["Re", "2a", 0.7462, 0, 0.2564], ["Re", "2a", 0.8706, 0, 0.1134], ["Si", "2a", 0.0382, 0, 0.2838], ["Si", "2a", 0.0774, 0, 0.5743], ["Si", "2a", 0.1728, 0, 0.1293], ["Si", "2a", 0.2035, 0, 0.4496], ["Si", "2a", 0.3288, 0, 0.3127], ["Si", "2a", 0.3415, 0, 0.8923], ["Si", "2a", 0.4528, 0, 0.1854], ["Si", "2a", 0.53, 0, 0.7792], ["Si", "2a", 0.5823, 0, 0.0718], ["Si", "2a", 0.6634, 0, 0.6756], ["Si", "2a", 0.7597, 0, 0.9701], ["Si", "2a", 0.7896, 0, 0.5451], ["Si", "2a", 0.9156, 0, 0.4157], ["Si", "2a", 0.9229, 0, 0.7966]], "relaxed_in": "r²SCAN+D4", "starting_structure": "a calculated one from the Materials Project", "before_relaxation": {"space_group": "Cm", "cell": {"a": 23.299, "b": 3.159, "c": 8.344, "beta": 92.85}, "sites": [["Re", "2a", 0, 0, 0], ["Re", "2a", 0.1162, 0, 0.8603], ["Re", "2a", 0.2461, 0, 0.7404], ["Re", "2a", 0.3714, 0, 0.6063], ["Re", "2a", 0.4967, 0, 0.479], ["Re", "2a", 0.6219, 0, 0.3702], ["Re", "2a", 0.746, 0, 0.2569], ["Re", "2a", 0.8705, 0, 0.114], ["Si", "2a", 0.0378, 0, 0.2848], ["Si", "2a", 0.0777, 0, 0.5751], ["Si", "2a", 0.1742, 0, 0.1253], ["Si", "2a", 0.2032, 0, 0.4507], ["Si", "2a", 0.3285, 0, 0.3119], ["Si", "2a", 0.3433, 0, 0.8905], ["Si", "2a", 0.4525, 0, 0.1844], ["Si", "2a", 0.5306, 0, 0.7798], ["Si", "2a", 0.5824, 0, 0.0745], ["Si", "2a", 0.6639, 0, 0.6784], ["Si", "2a", 0.7619, 0, 0.9712], ["Si", "2a", 0.7896, 0, 0.5455], ["Si", "2a", 0.9153, 0, 0.4139], ["Si", "2a", 0.9261, 0, 0.7871]]}}, "notes_on_the_results": {"notes": ["Relaxed Re₄Si₇: space group Cm, 22 atoms in the primitive cell, 13.57 Å³ per atom, 10.47 g/cm³", "Neighbours: Re1, Re3, Re4 and Re5 have 8 Si at 2.39 to 2.58 Å and 4 Re at 2.98 to 3.19 Å. Re2 has 8 Si at 2.47 to 2.59 Å and 4 Re (1 at 2.98, 2 at 3.13 and 1 at 3.19 Å). Re6 has 10 Si at 2.51 to 2.81 Å and 4 Re (1 at 3.05, 1 at 3.07 and 2 at 3.13 Å). Re7 has 8 Si at 2.40 to 2.54 Å and 4 Re (1 at 3.05, 2 at 3.13 and 1 at 3.16 Å). Re8 has 9 Si at 2.48 to 2.94 Å and 4 Re (2 at 3.13, 1 at 3.16 and 1 at 3.17 Å). Si1, Si4 and Si9 have 5 Re at 2.46 to 2.57 Å and 5 Si at 2.53 to 2.71 Å. Si2 has 5 Re (1 at 2.47, 2 at 2.53 and 2 at 2.57 Å) and 5 Si (1 at 2.53, 2 at 2.59 and 2 at 2.63 Å). Si3 has 5 Re (2 at 2.50, 1 at 2.54 and 2 at 2.81 Å) and 5 Si (2 at 2.64, 1 at 2.71 and 2 at 2.91 Å). Si5, Si7, Si10, Si12 and Si13 have 5 Re at 2.47 to 2.68 Å and 4 Si at 2.62 to 2.67 Å. Si6 has 4 Re (3 at 2.48 and 1 at 2.50 Å) and 4 Si (2 at 2.56 and 2 at 2.60 Å). Si8 has 5 Re (2 at 2.53, 1 at 2.57 and 2 at 2.59 Å) and 5 Si (2 at 2.59, 1 at 2.65 and 2 at 2.94 Å). Si11 has 4 Re (1 at 2.40, 2 at 2.48 and 1 at 2.77 Å) and 4 Si (2 at 2.56 and 2 at 2.91 Å). Si14 has 4 Re (1 at 2.39, 2 at 2.48 and 1 at 2.94 Å) and 4 Si (2 at 2.60 and 2 at 2.94 Å).", "Formation energy: −0.454 eV per atom, from hcp Re (space group P6_3/mmc) and Si (space group Fd-3m).", "Magnetism: no moments. No lower state came from starting with parallel spins.", "Band gap (r²SCAN+D4): none, as the valence and conduction bands overlap, by at least 0.04 eV. The density of states at the Fermi level, averaged over about 0.1 eV, is under 0.02 per eV per atom."]}, "run_times": {"this_calculation": ["The learned potential PET-MAD, first guess at the structure, which DFT may not use (22 atoms): 14 s on 4 vCPUs (AMD EPYC).", "r²SCAN+D4 single point, 5 runs (22 atoms): from 12 s (144 k-points, light settings) to 68 s (144 k-points, spin-polarised, light settings) on 16 vCPUs, summing to 2.5 min.", "r²SCAN+D4 relaxation (22 atoms, 144 k-points, 7 steps): 67 s on 16 vCPUs (Intel Xeon).", "r²SCAN+D4 single point with band energies, 3 runs (22 atoms, 225 k-points): from 14 s (bands at 15 k-points) to 1.8 min (bands at 301 k-points) on 16 vCPUs, summing to 2.5 min.", "Together these used 98 vCPU-minutes."]}}